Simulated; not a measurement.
{"formula": "Cr2CoIr9", "space_group": "P4/mmm", "property": "Mössbauer parameters", "of": {"nucleus": "193Ir"}, "method": {"name": "r²SCAN", "program": "dft", "known_error": "These runs use the DFT code's usual PAW data, as the ground state did."}, "notes": ["The hyperfine field rests on the calculated magnetic order, leaves out its orbital and dipolar parts, which can be as large, and isn't given as a value. It has hardly been tested at this nucleus, and may be several times off.", "Spin–orbit coupling is left out, which can move the gradients at and beside Ir. In our tests it moved some heavy elements' by next to nothing, and Bi's in Bi₂Se₃ by over half.", "The gradients are those of the magnetic state, whose order, uneven filling of the orbitals or slight distortion can give a site a gradient or an asymmetry that the structure's symmetry forbids.", "The remaining notes are on the crystal's structure and ground state.", "r²SCAN puts the magnetic metals Cr, Fe and Co too low in energy beside many of their compounds, so one that has been made can seem unstable, most of all where that element is among its competing phases.", "r²SCAN can give a metal moments that are too large, or that the real one lacks, and can choose the wrong order."], "structure": {"cell": {"a": 3.799, "c": 11.399}, "sites": [["Cr", "2g", 0, 0, 0.3324], ["Co", "1a", 0, 0, 0], ["Ir", "1c", 0.5, 0.5, 0], ["Ir", "2e", 0, 0.5, 0.5], ["Ir", "2h", 0.5, 0.5, 0.3329], ["Ir", "4i", 0, 0.5, 0.1662]], "relaxed_in": "r²SCAN", "starting_structure": "a calculated one from the Alexandria database"}, "values": {"sites": {"Ir1": {"isomer_shift_mm_per_s": 0.41, "quadrupole_splitting_mm_per_s": -0.92, "Vzz_1e21_V_per_m2": -5.95, "asymmetry": 0, "Vzz_axis": "along c", "contact_hyperfine_field_T": null}, "Ir2": {"isomer_shift_mm_per_s": 0.66, "quadrupole_splitting_mm_per_s": -0.67, "Vzz_1e21_V_per_m2": -4.25, "asymmetry": 0.34, "Vzz_axis": "at right angles to c", "contact_hyperfine_field_T": null}, "Ir3": {"isomer_shift_mm_per_s": 0.67, "quadrupole_splitting_mm_per_s": -0.89, "Vzz_1e21_V_per_m2": -5.8, "asymmetry": 0, "Vzz_axis": "along c", "contact_hyperfine_field_T": null}, "Ir4": {"isomer_shift_mm_per_s": 0.55, "quadrupole_splitting_mm_per_s": -0.99, "Vzz_1e21_V_per_m2": -6.43, "asymmetry": 0.13, "Vzz_axis": "at right angles to c", "contact_hyperfine_field_T": null}}, "mean_isomer_shift_mm_per_s": 0.58}, "ground_state": {"method": "r²SCAN", "program": "dft", "energy_above_hull_meV_per_atom": 27, "magnetic_order": "ferrimagnetic"}, "notes_on_the_results": {"notes": ["The parameters are for atoms at rest. Velocities are for the γ ray of 73 keV. The splitting has the sign of eQVzz, for the ground level's tabulated quadrupole moment Q of +751 mb (Stone, IAEA, INDC(NDS)-0833, 2021). A site's number counts its element's sites in the structure's order.", "At Ir1 the calculation gives a contact hyperfine field of size 27.2 T.", "At Ir2 the calculation gives a contact hyperfine field of size 45.0 T.", "At Ir3 the calculation gives a contact hyperfine field of size 36.9 T.", "At Ir4 the calculation gives a contact hyperfine field of size 8.6 T.", "By Löwdin's projections in the DFT code, Ir1's d orbitals hold 7.92 electrons, and dxy + dx²−y² − (dxz + dyz)/2 − dz² is +0.08, with z along the axis of Vzz; Ir3's d orbitals hold 7.88 electrons, and dxy + dx²−y² − (dxz + dyz)/2 − dz² is +0.06, with z along the axis of Vzz; Ir4's d orbitals hold 7.90 electrons, and dxy + dx²−y² − (dxz + dyz)/2 − dz² is +0.06, with z along the axis of Vzz. These counts move charge from anions to cations, so they compare only between sites with like neighbours, and to about 0.03 electron. A positive imbalance makes Vzz more positive, but uneven p orbitals, which aren't counted, often outweigh it.", "The isomer shift is against Ir metal, from the density at the nucleus by a straight line that is fitted to the measured shifts of 7 sites. So few sites make the known error itself unsure, and five of them are complex ions, which we calculated in salts of our own choice."]}, "run_times": {"this_property": ["r²SCAN single point with electric field gradients (12 atoms, 1,152 k-points, spin-polarised): 1.8 min on 16 vCPUs (Intel Xeon).", "r²SCAN single point with electric field gradients on a coarser k-mesh as a check (12 atoms, 486 k-points, spin-polarised): 67 s on 4 vCPUs (Intel Xeon).", "r²SCAN single point (12 atoms, 486 k-points, spin-polarised): 61 s on 16 vCPUs (Intel Xeon).", "Together these used 49 vCPU-minutes."]}}